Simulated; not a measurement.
{"formula": "Sr3SF3", "space_group": "R-3", "property": "lattice thermal conductivity", "of": {"temperature_K": 300}, "method": {"name": "the phonons' Boltzmann equation with three-phonon, four-phonon and isotope scattering, and wave-like tunnelling between branches, on forces from r²SCAN", "program": "The DFT code, phono3py 4.13 and FourPhonon 1.3, with our own scripts for the force constants", "known_error": "In our test of r²SCAN near 300 K on 44 crystals that are bonded in three dimensions, it lay typically 13% above single crystals' measured values and 50% above polycrystals', and one in ten was off by a factor of 2."}, "notes": ["The crystal is taken as perfectly ordered, and any mixing of its elements on one kind of site, as in a solid solution, would usually lower the conductivity, and greatly if their masses differ widely.", "The conductivity is a mean over directions, for the perfect lattice as it is at 0 K, whether or not that survives to this temperature.", "The force constants were fitted to the forces in 100 randomly displaced supercells, with Born charges found by perturbation theory with r²SCAN.", "The strongest bonds set the cubic forces' share, which says little of a loosely held atom.", "The carriers' medians are weighted by the heat that each mode carries, and that of the free path needn't be the product of the other two. These medians follow whichever modes still carry the heat, so more scattering can raise them.", "Branches are counted from the lowest at each wavevector.", "The phonons' mesh has 729 wavevectors, and a listed mode's share of the heat is that of all its equivalent wavevectors together. The modes nearest Γ also stand for the longer waves that the mesh misses, so their shares, and those of the lowest frequencies, depend on the mesh.", "Tunnelling between branches is in the conductivity, and is left out of the shares of the heat and of the medians.", "Wavevectors q are in the reciprocal axes of the conventional cell.", "The remaining notes are on the crystal's structure and ground state.", "The gap in r²SCAN is typically 20 to 30% too narrow, by our tests."], "values": {"conductivity_W_per_m_K": 3.8, "conductivity_by_axis_W_per_m_K": {"a": 3.8, "b": 3.8, "c": 3.9}, "isotopically_pure_conductivity_W_per_m_K": 3.8, "conductivity_in_100_nm_grains_W_per_m_K": 2.5, "conductivity_by_axis_within_one_100_nm_grain_W_per_m_K": {"a": 2.5, "b": 2.5, "c": 2.6}, "frequency_below_which_heat_is_carried_in_100_nm_grains_cm-1": {"50%": 60, "90%": 128}, "percent_of_heat_by_the_lowest_three_branches_in_100_nm_grains": 73, "lattice_thermal_diffusivity_mm2_per_s": 2.2, "isochoric_heat_capacity_MJ_per_m3_K": 1.75, "heat_carriers": {"median_free_path_nm": 41, "median_speed_km_per_s": 2.6, "median_lifetime_ps": 14, "percent_of_heat_capacity_that_carries_half_the_heat": 0.82}, "frequency_below_which_heat_is_carried_cm-1": {"50%": 49, "90%": 107}, "percent_of_heat_by_frequency_cm-1": {"0 to 20": 10, "20 to 40": 31, "40 to 60": 22, "60 to 80": 18, "80 to 100": 7, "100 to 120": 4, "120 to 140": 3, "140 to 160": 1, "over 160": 4}, "percent_of_heat_by_branch": {"1": 37, "2": 18, "3": 27, "4": 2, "5": 2, "6": 2, "7 to 42": 13}, "modes_that_carry_the_most_heat": [{"branch": 1, "at": "q = (1/9, 0, 0)", "equivalent_wavevectors": 6, "frequency_cm-1": 16, "speed_km_per_s": 2.7, "lifetime_ps": 170, "percent_of_heat": 6.9}, {"branch": 3, "at": "q = (1/9, 0, 0)", "equivalent_wavevectors": 6, "frequency_cm-1": 28, "speed_km_per_s": 4.7, "lifetime_ps": 38, "percent_of_heat": 4.9}, {"branch": 3, "at": "q = (0, 0, 1/3)", "equivalent_wavevectors": 2, "frequency_cm-1": 27, "speed_km_per_s": 5.0, "lifetime_ps": 75, "percent_of_heat": 3.5}, {"branch": 1, "at": "q = (1/9, 1/9, 1/3)", "equivalent_wavevectors": 6, "frequency_cm-1": 31, "speed_km_per_s": 2.5, "lifetime_ps": 90, "percent_of_heat": 2.2}, {"branch": 3, "at": "q = (0, 1/9, 1/3)", "equivalent_wavevectors": 6, "frequency_cm-1": 40, "speed_km_per_s": 4.8, "lifetime_ps": 18, "percent_of_heat": 2.1}, {"branch": 3, "at": "q = (1/9, 0, 1/3)", "equivalent_wavevectors": 6, "frequency_cm-1": 40, "speed_km_per_s": 4.8, "lifetime_ps": 18, "percent_of_heat": 2.1}, {"branch": 1, "at": "q = (1/9, 0, 1/3)", "equivalent_wavevectors": 6, "frequency_cm-1": 22, "speed_km_per_s": 2.7, "lifetime_ps": 50, "percent_of_heat": 1.8}, {"branch": 1, "at": "q = (0, 1/9, 1/3)", "equivalent_wavevectors": 6, "frequency_cm-1": 22, "speed_km_per_s": 2.7, "lifetime_ps": 49, "percent_of_heat": 1.7}], "heat_capacity_weighted_anharmonic_linewidth_percent_of_frequency": 2.5, "cubic_forces_at_classical_thermal_displacements_percent_of_harmonic": 21, "four_phonon_percent_of_heat_carrying_phonons_scattering": 5, "tunnelling_percent_of_conductivity": 7}, "structure": {"cell": {"a": 7.192, "c": 20.649}, "sites": [["Sr", "18f", -0.0002, 0.3307, 0.4142], ["S", "6c", 0, 0, 0.1666], ["F", "18f", -0.0006, 0.3344, 0.6268]], "relaxed_in": "r²SCAN", "starting_structure": "a calculated one from the Alexandria database"}, "ground_state": {"method": "r²SCAN", "program": "dft", "energy_above_hull_meV_per_atom": 60, "magnetic_order": "none"}, "notes_on_the_results": {"notes": ["The conductivity would be 6% higher without four-phonon scattering, and unchanged in the relaxation-time approximation.", "Our own correction for the longest sound waves, which phono3py's mesh samples poorly, gives 12% of the conductivity.", "The grains' walls are taken to scatter every phonon. The conductivity in grains includes 0.27 W/(m K) of tunnelling, which was calculated again with the walls' scattering added to the modes' widths. The values by axis within one grain include tunnelling.", "Tunnelling isn't calculated again for the mean values without four-phonon scattering and with one isotope of each element, but is held at 0.27 W/(m K).", "By the fitted force constants, the lowest optical mode at Γ is 86 cm⁻¹, with 96% of its kinetic energy on Sr; and the lowest mode of the waves that double the cell, at q = (0, 0, 3/2), is 65 cm⁻¹, moving the atoms mostly perpendicular to c, with 84% of its kinetic energy on Sr and 16% on F. A mode can be low because its atoms are heavy, so these shares needn't show which atom is held most loosely.", "A separate calculation of its harmonic spectrum, by frozen waves, found no imaginary mode at its own wavevectors."]}, "run_times": {"this_property": ["Drawing of randomly displaced supercells: 1 s on 4 vCPUs (Intel Xeon).", "r²SCAN single point, 96 runs: from 6 s (70 atoms, 4 k-points) to 37 s (56 atoms, 12 k-points) on 16 vCPUs, summing to 26 min.", "r²SCAN single point, 8 runs (42 atoms, 6 k-points): 15 to 32 s each on 4 vCPUs, summing to 2.7 min.", "r²SCAN DFPT permittivity and Born charges with their ground state (14 atoms, 98 k-points, further k-points of its own for the field's response): 30 s on 16 vCPUs (AMD EPYC).", "phono3py and FourPhonon, phonon Boltzmann transport with three-phonon scattering and randomly sampled four-phonon processes, after a fit of force constants to given forces (14 atoms, 729 three-phonon q-points): 6.5 min on 16 vCPUs (Intel Xeon).", "Together these used 9.0 vCPU-hours."]}}